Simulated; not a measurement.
{"formula": "NaCuCd2F8", "space_group": "Cmmm", "property": "refractive index and optical absorption", "method": {"name": "r²SCAN by independent particles, moved to HSE06's gap, without excitons, local fields, phonons or spin–orbit coupling", "program": "dft", "known_error": "We have no test on magnets, and in our tests on 54 other crystals with direct gaps over 1.2 eV, it missed the refractive index measured below the gap by 3% on average."}, "notes": ["The onsets share the error of HSE06's gap. In our tests on 44 magnetic insulators of 3d metals, HSE06 missed the measured gap, mostly an edge of absorption, by 0.7 eV on average, and was usually too wide.", "The remaining notes are on the crystal's structure and ground state.", "r²SCAN can choose the wrong magnetic order, or give one to a crystal that really has none."], "caution": "Some of these results are doubtful; see the notes after them.", "values": {"refractive_index_at_long_wavelengths": 1.62, "electronic_permittivity": 2.64, "refractive_index_at_589_nm": 1.68, "refractive_index_at_589_nm_by_polarisation": {"along a": 1.68, "along b": 1.7, "along c": 1.67}, "birefringence_at_long_wavelengths": 0.022, "birefringence_at_589_nm": 0.035, "abbe_number": 12, "onset_of_direct_absorption_at_1_per_μm_eV": 3.38, "onset_above_band_gap_eV": 0.13, "onset_of_direct_absorption_at_10_per_μm_eV": 3.49, "direct_absorption_at_589_nm_per_μm": 0, "efficiency_of_an_ideal_solar_cell_0.5_μm_thick_by_direct_absorption_percent": 1.9}, "structure": {"cell": {"a": 6.941, "b": 6.958, "c": 6.798}, "sites": [["Na", "2a", 0, 0, 0], ["Cu", "2d", 0, 0, 0.5], ["Cd", "4l", 0, 0.5, 0.2531], ["F", "4g", 0.3075, 0, 0], ["F", "4h", 0.2771, 0, 0.5], ["F", "8n", 0, 0.184, 0.2955]], "relaxed_in": "r²SCAN", "starting_structure": "a calculated one from the Alexandria database"}, "ground_state": {"method": "r²SCAN", "program": "dft", "energy_above_hull_meV_per_atom": 33, "magnetic_order": "antiferromagnetic"}, "notes_on_the_results": {"notes": ["Every transition is moved up by 1.64 eV, which makes the least direct gap 3.26 eV, as in HSE06. That is also its band gap.", "The transition across r²SCAN's least direct gap is forbidden or nearly so: its Kane energy 2|p|²/m is under 0.01 eV. No transition at that point up to 3.0 eV higher has a mean Kane energy of 1 eV.", "Some polarisation reaches 1 per μm at 3.37 eV, and at 3.47 eV all of them do, a spread of 0.10 eV. By axis, it is first reached at 3.38 eV along a, 3.47 eV along b and 3.37 eV along c.", "Up to 10 eV, the mean ε₂, smoothed by 0.1 eV, has peaks of 2.2 at 3.8 eV, 1.9 at 4.5 eV, 1.9 at 6.4 eV and 0.94 at 8.9 eV.", "The shift exceeds the gap that it corrects, so the strength of the absorption near the edge is uncertain. Where that absorption is strong, the index is uncertain too, even at long wavelengths. In a magnet one shift for all transitions is crude, and those within an ion's own shell, which colour many such crystals, are missing.", "The order of its spins splits polarisations that the given structure makes alike, so the spread of the onsets is unsure, and the birefringence may owe something to that order.", "The remaining notes are on the crystal's structure and ground state.", "Without a U, the gap in r²SCAN of a compound with moments on an open d shell can be several times too narrow."]}, "run_times": {"this_property": ["HSE06 single point with band energies (24 atoms, 30 k-points, bands at 7 k-points, spin-polarised): 73 s on 16 vCPUs (Intel Xeon).", "r²SCAN single point with independent-particle optics (24 atoms, 128 k-points, 195 bands, k·p interpolation between the k-points, spin-polarised): 1.7 min on 16 vCPUs (Intel Xeon).", "r²SCAN single point with independent-particle optics (24 atoms, 128 k-points, 1 k-point for the optics, 35 empty bands, spin-polarised): 37 s on 16 vCPUs (Intel Xeon).", "Together these used 57 vCPU-minutes."]}}